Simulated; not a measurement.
{"step": "ScBr2* + H* → ScBr* + HBr*", "face": "ScSi(010)", "about": "Part of a network of reactions for the thermal atomic layer deposition of ScSi on itself. The slab was cut from the crystal at rev-vdW-DF2's lattice (a = 3.975, b = 9.870, c = 3.658 Å), and is 7.6 Å thick, with its lowest 50% of atoms held and Sc and Si outermost. In rev-vdW-DF2 it had the lowest surface energy of 26 endings of 9 low-index faces that aren't polar, each in its smallest cell, at chemical potentials midway between those of the film's equilibria with its two neighbouring solids. In rev-vdW-DF2's tests of this slab with Cl, CO and an adatom, a finer k-mesh than the energies' moved an energy of adsorption by up to 0.01 eV (0.6%), a wider cell (where the site was the same) by 0.007 eV (0.3%), and more held layers by 0.02 eV (1.1%), where the percentages are of those energies' mean size. Its low work function can bring the program's warning of density in the vacuum, but 7.5 Å more vacuum moved the energies of HN(CH₃)₂, CH₃ and Br by at most 0.001 eV (0.1% of their binding).", "method": "Plane-wave PAW DFT in our DFT code. rev-vdW-DF2 made the structures and vibrations, from starts that learned potentials proposed, and r²SCAN+rVV10, optB88-vdW and RPBE are single points on those structures. optB88-vdW is close kin to rev-vdW-DF2, so their agreement shows little, and RPBE has no dispersion, so it binds large fragments too weakly. A star marks what is adsorbed. Each fragment is alone in its cell on a clean face, where a film that grows is crowded and rough. Energies are electronic, with no zero-point energy unless they say so. The slab is Sc32Si32, with its lowest 32 atoms held, in a cell of 1.16 nm² by 22.5 Å, with a dipole correction. Its k-mesh is 2×2 shifted for structures and 3×3 for energies, which are extrapolated from a Gaussian smearing of 0.2 eV. Each energy had a search for lower electronic states. rev-vdW-DF2's also tested for a magnet, and the other methods have spin only where it found one. Wavenumbers are with the slab held still, so by the reduced mass the stretch of a bond to one of its atoms is too low, by up to about half where that atom is much the lighter. Reactants and products are each at their lowest found, and apart, from runs that aren't among those timed here. Atoms count as bonded within 1.22 times the sum of their covalent radii plus 0.1 Å, and hollows of different stacking aren't told apart.", "search": "The learned potential PET-MAD began 36 scans and 80 guesses with the bonds half made, and refined the lowest. DFT tried 1 of the lowest paths, and a lower one may exist. Moves between sites and conformers are taken to be faster than the step. One calculator jumped between all these structures, which is the likely cause of any warning on its trajectory's energy.", "known_errors": ["Against 15 barriers of small molecules on Ru, Rh, Ir and NiAl, derived from measurements (three are those of functionals that match molecular beams, one of them RPBE), the mean absolute error was 0.41 eV (46% of the mean size) in rev-vdW-DF2, 0.50 (55%) in r²SCAN+rVV10, 0.35 (39%) in optB88-vdW and 0.16 (18%) in RPBE. On average rev-vdW-DF2 put the 7 from the gas 0.56 eV (77%) too low, the 5 splittings on the surface 0.29 eV (31%) too low and the 3 recombinations 0.28 eV (22%) too high. In rev-vdW-DF2, 29 differences between them of over 0.2 eV (0.87 on average) were 58% off, and 86% had the right sign. So rev-vdW-DF2 missed our pass mark (0.2 eV and 25%, with differences under 50% off and 85% right in sign). RPBE met it. Trends between faces are barely tested. No measured case had a halogen, a precursor or a large ligand, or was on Mo or a silicide.", "In all 26 whole reactions that were checked against tabulated enthalpies (of metal halides, carbonyls and RuO₄), all four methods put the way from the gaseous precursor to the film too far uphill, by a mean 1.6 to 1.9 eV a molecule (47% to 57% of the mean size). Their spread doesn't show this error, and how it's shared among the steps is unknown.", "A random 162 steps were searched again on PET-MAD alone, about three times as hard and from another seed. In rev-vdW-DF2 its top was over 0.1 eV lower (about 14% of a typical barrier) in 24, and that much higher in 11. Only 10 of the lower ones were converged saddles that lead to the products, and those were at most 0.5 eV lower.", "As a test of the program alone, VASP made r²SCAN+rVV10 single points on the same structures for 1099 steps of smaller fragments without spin. Its barriers differed from our DFT code's by a mean 0.004 eV (0.6% of their mean size), and by at most 0.03."], "outcome": "On the lowest proposed path DFT found no saddle, and its products relaxed straight back to the reactants. The path may rise further, so the barrier is a lower bound for it. The top is no stationary point: DFT relaxed it with its reacting coordinates held where PET-MAD's path was highest, and with springs on any other bond within the adsorbate that was about to part.", "top_above_the_reactants_eV": {"rev-vdW-DF2": 3.03, "optB88-vdW": 3.14, "RPBE": 3.04}, "reaction_energy_eV": {"rev-vdW-DF2": 3.31, "r²SCAN+rVV10": 3.58, "optB88-vdW": 3.42, "RPBE": 3.32, "range": "0.27 eV, 8% of their mean size (0.27 eV without RPBE)", "signs": "agree"}, "rates": {"about": "By transition-state theory, at kT/h over the highest in free energy of the top and the two sides, with no tunnelling, diffusion or count of equivalent paths. Where two fragments meet, a constant is per site, and is to be multiplied by both coverages. The adsorbate's atoms vibrate harmonically on a rigid slab, with imaginary modes and those under 50 cm⁻¹ raised to that, which understates the entropy of what is loosely bound.", "°C": [200, 300, 400], "forward": {"rev-vdW-DF2_zero_point_change_to_the_top_eV": -0.03, "rev-vdW-DF2_prefactor_over_the_top_at_300_°C_per_s": "3.9e+13", "log10_rate_constant_per_s": {"rev-vdW-DF2": [-21.5, -15.3, -10.8], "r²SCAN+rVV10": [-24.4, -17.7, -12.9], "optB88-vdW": [-22.7, -16.2, -11.7], "RPBE": [-21.7, -15.4, -10.9], "range": [2.9, 2.4, 2.1], "range_without_RPBE": [2.9, 2.4, 2.1]}}, "backward": "In every method its free energy only falls, so it's at the theory's ceiling of kT/h, about 1e13 per s."}, "in_rev-vdW-DF2": {"apart": {"ScBr2*": "Sc to 4 Sc and 1 Si; Br to 1 Sc (×2)", "H*": "H to 2 Sc", "ScBr*": "Sc to 4 Sc and 1 Si; Br to 1 Sc", "HBr*": "Br to 2 Sc"}, "along_the_path": {"before": {"eV_against_the_top_on_the_structures_mesh": -2.62, "parting_Sc1–Br2_Å": 2.6, "forming_Br2–H4_Å": 4.44, "bonded": "Sc to 4 Sc and 1 Si; Br to 1 Sc (×2); H to 2 Sc"}, "top": {"eV_against_the_top_on_the_structures_mesh": 0.0, "parting_Sc1–Br2_Å": 5.16, "forming_Br2–H4_Å": 1.49, "bonded": "Sc to 4 Sc and 1 Si; Br to 1 Sc (×2)"}}, "at_the_top": {"bonds_to_the_slab_Å": {"Sc1–Si(s)": [2.58], "Sc1–Sc(s)": [3.3, 3.35, 3.36, 3.39], "Br2–Sc(s)": [2.79], "Br3–Sc(s)": [2.73]}, "own_bonds_Å": {"Sc1–Br3": 2.61, "Br2–H4": 1.49}, "bader_charge_e": -0.35, "bader_charges_e": {"Sc1": 0.68, "Br2": -0.34, "Br3": -0.75, "H4": 0.06}, "work_function_eV": {"clean": 2.93, "with_it": 3.46}, "d_band_centre_of_the_bonded_atoms_when_clean_eV": 1.38, "moment_of_the_cell_μB": 0.81, "largest_move_of_a_slab_atom_Å": 0.11, "wavenumbers_cm-1": "472i 91i 28 34 55 68 82 103 193 231 286 1723", "structure_Å": "Sc1 0.00 0.00 2.10; Br2 -2.28 -4.58 2.72; Br3 -0.05 2.50 2.83; H4 -2.60 -3.69 1.58; Si(s) 0.06 0.02 -0.49; Sc(s) 0.31 -2.65 0.06; Sc(s) -0.15 2.69 0.11; Sc(s) -2.60 -0.02 0.07; Sc(s) 2.72 -0.03 0.07; Sc(s) -2.20 -5.40 0.06"}}, "notes": ["In rev-vdW-DF2, r²SCAN+rVV10, optB88-vdW, RPBE the top lies below the reactants or the products, so the barrier is only the rise to the higher of those."], "run_times": ["a search for a fragment's poses with the learned potential PET-MAD (67 atoms): 253 s on 16 vCPUs (Intel Xeon).", "a search for a step's saddles with the learned potential PET-MAD (68 atoms): 1,006 s on 16 vCPUs (Intel Xeon).", "rev-vdW-DF2 search for a saddle and its ends in our DFT code, with the learned potential PET-MAD choosing the steps (68 atoms): 3,218 s on 16 vCPUs (Intel Xeon).", "rev-vdW-DF2 relaxation of a slab in our DFT code (64 atoms): 66 s on 16 vCPUs (Intel Xeon).", "rev-vdW-DF2 single point on a slab in our DFT code, with a search for lower electronic states, 3 runs (64 to 68 atoms): 38 to 322 s each on 16 vCPUs (AMD EPYC, Intel Xeon).", "r²SCAN+rVV10 single point on a slab in our DFT code, with a search for lower electronic states, 2 runs (64 to 68 atoms): 267 to 268 s each on 16 vCPUs (AMD EPYC, Intel Xeon).", "optB88-vdW single point on a slab in our DFT code, with a search for lower electronic states, 2 runs (64 to 68 atoms): 47 to 338 s each on 16 vCPUs (AMD EPYC).", "RPBE single point on a slab in our DFT code, with a search for lower electronic states, 2 runs (64 to 68 atoms): 60 to 343 s each on 16 vCPUs (Intel Xeon).", "rev-vdW-DF2 force constants of an adsorbate by finite differences in our DFT code (68 atoms): 525 s on 16 vCPUs (AMD EPYC)."]}